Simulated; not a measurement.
{"formula": "AgMg2InSe4", "space_group": "I-42m", "property": "self-trapping of a carrier as a small polaron", "of": {"carrier": "hole"}, "method": {"name": "r²SCAN+rVV10 supercell at one k-point, searched from several distortions in PBEsol, with the carrier's self-interaction avoided by taking its energy from an orbital of the distorted, neutral cell and its forces from a run with a twentieth of it, and corrected for the cell's size", "program": "VASP 6.6.1, with our DFT code for the permittivities, and pydefect 0.10.1 for the correction", "known_error": "In 34 cases in oxides and halides, of which only three were free holes, it agreed with measurement on whether a carrier traps itself."}, "notes": ["A starting distortion around a single atom was calculated for Se and Ag, and for no other element.", "The remaining notes are on the crystal's structure and ground state.", "r²SCAN+rVV10 puts Cu's and Ag's filled d levels too high, so such a compound's gap is typically 0.6 to 1.1 eV too narrow, and can close."], "caution": "Some of these results are doubtful; see the notes after them.", "structure": {"cell": {"a": 6.051, "c": 11.708}, "sites": [["Ag", "2a", 0, 0, 0], ["Mg", "4d", 0, 0.5, 0.25], ["In", "2b", 0, 0, 0.5], ["Se", "8i", 0.2457, 0.2457, 0.371]], "relaxed_in": "r²SCAN+rVV10", "starting_structure": "a calculated one from the Alexandria database"}, "values": {"trapping_energy_eV": 0.0}, "ground_state": {"method": "r²SCAN+rVV10", "program": "our DFT code", "energy_above_hull_meV_per_atom": 17, "magnetic_order": "none"}, "notes_on_the_results": {"notes": ["The supercell has 48 atoms, and its images lie 11.2 Å apart. In that cell, at one mean-value k-point, away from Γ, VASP relaxed five starting distortions with PBEsol, in which none bound the hole, and then the likeliest of them with r²SCAN+rVV10. In r²SCAN+rVV10, at that k-point, the undistorted cell's highest filled orbital is 63% on Se and 33% on Ag, counting only what lies within spheres about the atoms.", "No self-trapped hole was found. Held on and around one Ag (one with 4 Se neighbours), it costs 0.07 eV more than a free hole at the valence-band top, and is on the verge of spreading out. So the trapping energy is given as 0, though that cost is within this method's error. A large polaron, wider than the cell, isn't ruled out."]}, "run_times": {"this_property": ["Our DFT code, r²SCAN single point, 2 runs (8 atoms): 8 s (75 k-points) and 13 s (200 k-points) on 4 vCPUs (AMD EPYC).", "Our DFT code, r²SCAN single point with band energies, 2 runs (8 atoms, 75 k-points): 8 s (bands at 3 k-points) and 15 s (bands at 49 k-points) on 4 vCPUs (AMD EPYC).", "Our DFT code, r²SCAN DFPT Γ-point phonons, permittivity and Born charges with their ground state (8 atoms, 75 k-points, further k-points of its own for the field's response): 42 s on 16 vCPUs (AMD EPYC).", "pydefect, finite-size charge corrections, 3 runs: 3 to 4 s each on 4 vCPUs (AMD EPYC), summing to 10 s."]}}